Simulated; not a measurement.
{"formula": "NbPd3Pt4", "space_group": "I4/mmm", "property": "relaxed structure and formation energy", "method": {"name": "r²SCAN", "program": "our DFT code", "known_error": "On alloys and other crystals with few anions or none in our tests, it missed measured formation enthalpies by 0.05 eV per atom and volumes by 1.5% on average. Its competing phases and elements may have used any of our builds. Put on one zero, their energies agreed within 0.13 meV per atom in nine of ten, but about one magnetic run in fifty ended in another state."}, "notes": ["A learned potential took the relaxation's first steps, and DFT finished it. No distortion of lower symmetry was looked for, except any that an order of spins or orbitals brings, so the crystal may be unstable against one.", "The values with spin–orbit coupling rest on a further run, with no atom moved. All the others leave it out. In our tests on six compounds, our DFT code and VASP differed by 0.01 eV per atom on average in the coupling's effect on the formation energy.", "The hull is built from a list of measured and predicted phases of these elements, in the same method. Most of those were relaxed by a learned potential and then loosely by DFT, which in a few left the potential's cell as it was.", "In our tests the cohesive energies of 22 transition metals missed by 0.4 eV per atom on average, and a compound carries its elements' errors in proportion.", "The states at the Fermi level are averaged over about 0.1 eV.", "A label such as Pd1 counts that element's sites, in the structure's order.", "The formation energy is relative to bcc Nb, fcc Pd (ferromagnetic in r²SCAN, unlike the real metal; the moments lower that metal by about 10 meV per Pd atom) and fcc Pt.", "Our list of phases has no other structure of this formula, so none was compared."], "values": {"formation_energy_eV_per_atom": -0.404, "energy_above_hull_meV_per_atom": 8, "cohesive_energy_eV_per_atom": 5.59, "band_gap_eV": 0.0, "states_at_fermi_level_per_eV_per_atom": 0.69, "unenhanced_sommerfeld_coefficient_mJ_per_K2_per_mol_of_atoms": 1.62, "density_g_per_cm3": 16.14, "volume_Å3_per_atom": 15.33, "magnetic_order": "none", "formation_energy_with_spin_orbit_eV_per_atom": -0.393, "band_gap_with_spin_orbit_eV": 0.0, "states_at_fermi_level_with_spin_orbit_per_eV_per_atom": 0.72, "dimensions_of_bonding": 3, "is_polar": false, "nearest_neighbours_Å": {"Nb–Pt": 2.75, "Pd–Pt": 2.75, "Pd–Pd": 2.79}, "neighbours": {"Nb": "8 Pt at 2.75 Å and 4 Pd at 2.79 Å [cuboctahedron]", "Pd1": "8 Pt at 2.75 Å and 4 Nb at 2.79 Å [cuboctahedron]", "Pd2": "4 Pd at 2.79 Å and 8 Pt (4 at 2.80 and 4 at 2.85 Å) [cuboctahedron]", "Pt": "2 Nb at 2.75 Å, 6 Pd (2 at 2.75, 2 at 2.80 and 2 at 2.85 Å) and 4 Pt at 2.79 Å [cuboctahedron]"}, "shortest_distances_of_other_pairs_Å": {"Nb–Nb": 3.95}, "lowest_mixture_of_other_formulas": [{"formula": "NbPd4Pt4", "space_group": "I4/mmm", "share_of_atoms": 0.844, "formation_energy_eV_per_atom": -0.375, "structure_is_from": "Alexandria"}, {"formula": "NbPt3", "space_group": "Pmmn", "share_of_atoms": 0.1, "formation_energy_eV_per_atom": -0.724, "structure_is_from": "the Materials Project"}, {"formula": "NbPt8", "space_group": "I4/mmm", "share_of_atoms": 0.056, "formation_energy_eV_per_atom": -0.415, "structure_is_by_analogy": true}], "energy_above_that_mixture_meV_per_atom": 8}, "structure": {"cell": {"a": 3.949, "c": 15.73}, "sites": [["Nb", "2a", 0, 0, 0], ["Pd", "2b", 0, 0, 0.5], ["Pd", "4e", 0, 0, 0.2523], ["Pt", "8g", 0, 0.5, 0.1213]], "relaxed_in": "r²SCAN", "before_relaxation": {"source": "a calculated one from the Alexandria database", "space_group": "I4/mmm", "cell": {"a": 3.985, "c": 15.852}, "sites": [["Nb", "2a", 0, 0, 0], ["Pd", "2b", 0, 0, 0.5], ["Pd", "4e", 0, 0, 0.2524], ["Pt", "8g", 0, 0.5, 0.1215]]}}, "notes_on_the_results": {"notes": ["No lower state came from starting with parallel or opposed spins."]}, "run_times": {"relaxation_and_ground_state": ["The learned potential PET-MAD, first guess at the structure, which DFT may not use (8 atoms): 14 s on 4 vCPUs (AMD EPYC).", "Our DFT code, r²SCAN single point, 12 runs: from 3 s (8 atoms, 400 k-points, light settings) to 19 s (16 atoms, 196 k-points, spin-polarised, light settings) on 4 vCPUs (AMD EPYC), summing to 90 s.", "Our DFT code, r²SCAN single point, 2 runs (16 atoms, spin-polarised, light settings): 10 s (200 k-points) and 43 s (288 k-points) on 16 vCPUs.", "Our DFT code, r²SCAN relaxation (8 atoms, 400 k-points, 5 steps): 11 s on 4 vCPUs (AMD EPYC).", "Our DFT code, r²SCAN single point with band energies (8 atoms, 400 k-points, bands at 172 k-points): 11 s on 4 vCPUs (AMD EPYC).", "Our DFT code, r²SCAN single point with density of states (8 atoms, 144 k-points, 1,152-point k-mesh for the density of states): 8 s on 4 vCPUs (AMD EPYC).", "Our DFT code, r²SCAN+SOC single point with density of states (8 atoms, 144 k-points, 1,152-point k-mesh for the density of states): 18 s on 16 vCPUs (Intel Xeon).", "Together these used 28 vCPU-minutes."]}}